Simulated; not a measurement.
{"formula": "LaSc5Rh4", "space_group": "P4/mmm", "property": "Bader charges", "method": {"name": "r²SCAN, with Bader's analysis of the density", "program": "our DFT code", "known_error": "In our tests on over 100 crystals, our DFT code's and VASP's mean charges of an element differed by 0.01 e in the median, and by about 0.3 e at most, in perchlorates, where our DFT code's match a calculation with all the electrons."}, "notes": ["Sites are numbered by element in the order of the structure's list, and are given only where an element's atoms differ by 0.05 e or more.", "A Bader charge is not an oxidation state: in a salt it's usually smaller, and in an alloy it also counts how the atoms share the space.", "Our own script averages the atoms' charges, and gives any maximum of the density on a bond between two like atoms of a non-metal or metalloid to those atoms.", "Electrons between the atoms, as in an electride, count as an atom's unless the density has a maximum there."], "values": {"mean_charges_e": {"La": -0.25, "Sc": 1.45, "Rh": -1.75}, "charges_of_unlike_sites_e": {"Sc1": 1.58, "Sc2": 1.26, "Sc3": 1.58, "Rh1": -1.9, "Rh2": -1.61}, "mean_basin_volumes_Å3": {"La": 34.5, "Sc": 11.8, "Rh": 24.8}}, "structure": {"cell": {"a": 3.226, "c": 18.471}, "sites": [["La", "1a", 0, 0, 0], ["Sc", "1d", 0.5, 0.5, 0.5], ["Sc", "2h", 0.5, 0.5, 0.154], ["Sc", "2h", 0.5, 0.5, 0.3262], ["Rh", "2g", 0, 0, 0.2369], ["Rh", "2g", 0, 0, 0.4129]], "relaxed_in": "r²SCAN", "starting_structure": "a calculated one from the Alexandria database"}, "ground_state": {"method": "r²SCAN", "program": "our DFT code", "energy_above_hull_meV_per_atom": 31, "magnetic_order": "none"}, "run_times": {"this_property": ["Our DFT code, r²SCAN single point with Bader charges (10 atoms, 484 k-points): 30 s on 4 vCPUs (AMD EPYC)."]}}